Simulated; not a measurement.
{"formula": "Ca8Ir2In", "space_group": "C2", "property": "plasma frequency and Fermi velocity", "method": {"name": "r²SCAN", "program": "The DFT code and BoltzTraP2 26.3.1", "known_error": "In our tests on 28 metals, its plasma frequencies missed the measured ones by 13% in the median and were mostly too high, most of all in the magnets Fe and FeSn, at 1.7 and 2.6 times the measured."}, "notes": ["BoltzTraP2 interpolated the bands from 1268 irreducible k-points. The sums over the Fermi surface are at 300 K, without spin–orbit coupling. The plasma frequency is Drude's, unscreened. All electrons are taken to have one mean free path λ, which isn't calculated. Correlations that make electrons heavier are left out."], "values": {"plasma_frequency_eV": 2.13, "rms_fermi_velocity_1e5_m_per_s": 3.01, "resistivity_times_mean_free_path_1e-16_ohm_m2": 35.1, "lowest_plasma_frequency_eV": 1.71, "highest_plasma_frequency_eV": 2.53, "resistivity_times_mean_free_path_along_best_axis_1e-16_ohm_m2": 27.1, "resistivity_times_mean_free_path_along_worst_axis_1e-16_ohm_m2": 48.7}, "structure": {"cell": {"a": 9.185, "b": 13.595, "c": 6.744, "beta": 124.59}, "sites": [["Ca", "4c", 0.1012, 0, 0.3054], ["Ca", "4c", 0.1556, 0.3661, 0.9068], ["Ca", "4c", 0.2006, 0.6409, 0.0126], ["Ca", "4c", 0.2133, 0.7494, 0.5131], ["Ir", "2a", 0, 0.1915, 0], ["Ir", "2a", 0, 0.8166, 0], ["In", "2b", 0, 0.5392, 0.5]], "relaxed_in": "r²SCAN", "starting_structure": "a calculated one from the Alexandria database"}, "ground_state": {"method": "r²SCAN", "program": "dft", "energy_above_hull_meV_per_atom": 62, "magnetic_order": "none"}, "notes_on_the_results": {"notes": ["The plasma frequency is 2.53 eV at 9° from [101], 2.08 at 12° from [10−1] and 1.71 along b, with a root mean square of 2.13. On their own k-mesh, these sums have 0.61 states per eV and atom at the Fermi level.", "The resistivity times λ is 27.1 × 10⁻¹⁶ Ω m² at 19° from [101], 35.5 along [10−1] and 48.7 along b, with a harmonic mean of 35.1."]}, "run_times": {"this_property": ["r²SCAN single point with band energies, 7 runs (11 atoms, 120 k-points): from 20 s (bands at 72 k-points) to 92 s (bands at 1,268 k-points) on 16 vCPUs (AMD EPYC), summing to 4.5 min.", "BoltzTraP2, band interpolation and Boltzmann transport, 4 runs (11 atoms, 6 bands): from 2 s (72 irreducible k-points) to 8 s (1,268 irreducible k-points) on 4 vCPUs (AMD EPYC), summing to 17 s.", "Together these used 72 vCPU-minutes."]}}